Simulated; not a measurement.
{"formula": "NaCu3F8", "space_group": "C2/m", "property": "magnetic ground state among collinear orders", "method": {"name": "r²SCAN", "program": "dft", "known_error": "On insulators without a U in our tests, it told rightly whether a magnet has a net moment or is an antiferromagnet in 124 of 135, missed measured ordered moments by 0.4 μB on average, and gave an order to 9 of 22 that really have none. Its competing phases and elements may have used any of our builds. Put on one zero, their energies agreed within 0.13 meV per atom in nine of ten, but about one magnetic run in fifty ended in another state."}, "notes": ["The moments are spins alone, and a site's is that within a sphere whose radius is about 0.4 of its atom's shortest bond.", "A label such as Cu2 counts that element's sites, in the structure's order."], "caution": "Some of these results are doubtful; see the notes after them.", "structure": {"cell": {"a": 9.249, "b": 6.344, "c": 4.744, "beta": 93.27}, "sites": [["Na", "2a", 0, 0, 0], ["Cu", "2b", 0, 0.5, 0], ["Cu", "4f", 0.25, 0.25, 0.5], ["F", "4i", 0.3466, 0, 0.2515], ["F", "4i", 0.1588, 0, 0.6364], ["F", "8j", 0.097, 0.2822, 0.2167]], "relaxed_in": "r²SCAN", "starting_structure": "a calculated one from the Alexandria database"}, "values": {"magnetic_order": "antiferromagnetic", "kind_of_order_is_decided_in_this_method": null, "net_moment_μB_per_formula_unit": 0.0, "site_moments_μB": {"Cu2": [0.8, -0.8], "Cu1": [1.09, -1.09], "F3": [0.04, -0.04], "F2": [0.12, -0.12], "F1": [0.11, -0.11]}, "list_of_orders": [{"order": "the ground state's order (spins opposed in none of the Cu2–Cu2 pairs at 3.17 Å, all of the Cu1–Cu2 pairs at 3.59 Å, none at 3.76 Å and all of the Cu2–Cu2 pairs at 4.62 Å)", "energy_meV_per_magnetic_atom": -29}, {"order": "spins opposed in half of the Cu2–Cu2 pairs at 3.17 Å, 3/4 of the Cu1–Cu2 pairs at 3.59 Å, 1/4 at 3.76 Å and half of the Cu2–Cu2 pairs at 4.62 Å", "energy_meV_per_magnetic_atom": -13.4}, {"order": "spins opposed in all of the Cu2–Cu2 pairs at 3.17 Å, half of the Cu1–Cu2 pairs at 3.59 Å, half at 3.76 Å and none of the Cu2–Cu2 pairs at 4.62 Å", "energy_meV_per_magnetic_atom": -1.6}, {"order": "parallel spins", "energy_meV_per_magnetic_atom": 0}]}, "ground_state": {"method": "r²SCAN", "program": "dft", "energy_above_hull_meV_per_atom": 0}, "notes_on_the_results": {"notes": ["By their coarse meshes of k-points, the list's energies can be several meV off. The list's structure is the one to which the ground state's order relaxed, which favours that order. Once they have relaxed too, others can lie far closer to it.", "The crystal's relaxation moved far from the starting structure.", "Spins are parallel out to 3.17 Å, and opposed in all of the Cu1–Cu2 pairs at 3.59 Å and in none at 3.76 Å.", "This is the lowest state found from 25 collinear starts. The list's distances and energies, per Cu, are from rougher runs with fewer k-points, on one structure close to the final one. With the two compared states relaxed and with the full k-points, this state lies 21 meV per Cu below parallel spins. The list leaves out further states.", "Parallel spins end 195 meV per Cu lower from a later start than from their first one, which may come from another structure, other moments or another filling of the orbitals.", "Without a U, the gap in r²SCAN of a compound with moments on an open d shell can be several times too narrow."]}}